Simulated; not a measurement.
{"series": "Ions by the loss of OH from MO2(OH), in the gas", "what_changes": "the central atom, M", "about": "These values are gathered from the members' own records, and the series may have further members that aren't given here. A pair of members is compared in the methods that have both. The methods disagree on it if two put it in opposite orders, each by more than any stated margin, and it's otherwise too close to tell if one is within that margin. Signs are counted likewise. A percentage is null where the mean size is within the margin. Agreement between methods doesn't show that they're right.", "quantities": [{"quantity": "the threshold at 0 K of dissociative attachment, with the electron on what is lost, in eV", "methods_and_checks": ["A threshold is the least energy that an electron has to bring for the parts at rest, with no barrier or resonance calculated, and a negative one means that the step gives out energy. Single points in PySCF, in a triple-zeta basis with diffuse functions (quadruple zeta for CCSD(T)), on ωB97X-D3(BJ) structures, with a shared spin–orbit shift and, unless the value is vertical, zero-point energy. A member may never have been made. Each ion has the lowest form that any start reached. Other isomers weren't searched for, and may lie lower. Thresholds of attachment aren't checked against measurements."], "members": [{"member": "e⁻ + VO2(OH) → VO2 + OH⁻", "note": "ωB97M-V is 0.35 eV from CCSD(T) for this value, so the main value is unsure.", "ωB97M-V": 2.76, "PBE0-D3(BJ)": 2.87, "r²SCAN-D4": 3.12, "B2GP-PLYP-D3(BJ)": 3.3, "CCSD(T)": 3.11}, {"member": "e⁻ + NbO2(OH) → NbO2 + OH⁻", "ωB97M-V": 3.31, "PBE0-D3(BJ)": 3.23, "r²SCAN-D4": 3.23, "B2GP-PLYP-D3(BJ)": 3.14, "CCSD(T)": 3.13}, {"member": "e⁻ + TaO2(OH) → TaO2 + OH⁻", "ωB97M-V": 3.32, "PBE0-D3(BJ)": 3.22, "r²SCAN-D4": 3.24, "B2GP-PLYP-D3(BJ)": 3.17, "CCSD(T)": 3.14}, {"member": "e⁻ + CrO2(OH) → CrO2 + OH⁻", "note": "The double hybrid lies 1.20 eV outside the other functionals' range for this value. Either side may be wrong, as where one determinant describes a species badly. In the reference determinant of CCSD(T), CrO2(OH) is a mixture of spins (⟨S²⟩ is 1.05, against 0.75 for a pure doublet), which makes CCSD(T) and B2GP-PLYP-D3(BJ) less sure. Its own record has more doubts.", "ωB97M-V": 2.14, "PBE0-D3(BJ)": 2.25, "r²SCAN-D4": 2.77, "B2GP-PLYP-D3(BJ)": 0.94, "CCSD(T)": 2.44}, {"member": "e⁻ + MoO2(OH) → MoO2 + OH⁻", "ωB97M-V": 3.15, "PBE0-D3(BJ)": 3.19, "r²SCAN-D4": 3.25, "B2GP-PLYP-D3(BJ)": 3.17, "CCSD(T)": 3.16}, {"member": "e⁻ + WO2(OH) → WO2 + OH⁻", "note": "In ωB97M-V, WO2 is a mixture of spins (⟨S²⟩ is 0.44, against 0.00 for a pure singlet), and no energy is corrected for that.", "ωB97M-V": 3.62, "PBE0-D3(BJ)": 3.7, "r²SCAN-D4": 3.73, "B2GP-PLYP-D3(BJ)": 3.59, "CCSD(T)": 3.44}, {"member": "e⁻ + ReO2(OH) → ReO2 + OH⁻", "ωB97M-V": 3.54, "PBE0-D3(BJ)": 3.47, "r²SCAN-D4": 3.56, "B2GP-PLYP-D3(BJ)": 3.61, "CCSD(T)": 3.44}, {"member": "e⁻ + RuO2(OH) → RuO2 + OH⁻", "ωB97M-V": 1.31, "PBE0-D3(BJ)": 1.68, "r²SCAN-D4": 2.16, "B2GP-PLYP-D3(BJ)": 1.6, "CCSD(T)": 1.52}, {"member": "e⁻ + IrO2(OH) → IrO2 + OH⁻", "ωB97M-V": 1.73, "PBE0-D3(BJ)": 1.96, "r²SCAN-D4": 2.26, "B2GP-PLYP-D3(BJ)": 1.9, "CCSD(T)": 1.79}, {"member": "e⁻ + PO2(OH) → PO2 + OH⁻", "ωB97M-V": 2.84, "PBE0-D3(BJ)": 2.84, "r²SCAN-D4": 2.72, "B2GP-PLYP-D3(BJ)": 2.7, "CCSD(T)": 2.76}, {"member": "e⁻ + AsO2(OH) → AsO2 + OH⁻", "ωB97M-V": 1.44, "PBE0-D3(BJ)": 1.48, "r²SCAN-D4": 1.37, "B2GP-PLYP-D3(BJ)": 1.39, "CCSD(T)": 1.5}, {"member": "e⁻ + SbO2(OH) → SbO2 + OH⁻", "ωB97M-V": 1.0, "PBE0-D3(BJ)": 1.09, "r²SCAN-D4": 1.1, "B2GP-PLYP-D3(BJ)": 1.16, "CCSD(T)": 1.25}, {"member": "e⁻ + SO2(OH) → SO2 + OH⁻", "ωB97M-V": -0.59, "PBE0-D3(BJ)": -0.22, "r²SCAN-D4": -0.2, "B2GP-PLYP-D3(BJ)": -0.65, "CCSD(T)": -0.71}, {"member": "e⁻ + SeO2(OH) → SeO2 + OH⁻", "ωB97M-V": -0.66, "PBE0-D3(BJ)": -0.4, "r²SCAN-D4": -0.4, "B2GP-PLYP-D3(BJ)": -0.9, "CCSD(T)": -0.85}, {"member": "e⁻ + TeO2(OH) → TeO2 + OH⁻", "ωB97M-V": -0.04, "PBE0-D3(BJ)": 0.09, "r²SCAN-D4": -0.01, "B2GP-PLYP-D3(BJ)": -0.46, "CCSD(T)": -0.37}], "agreement": {"margin": 0.05, "all methods": {"on_each_member's_sign": {"agree": 14, "disagree": 1}, "on_each_pair's_order": {"agree": 91, "disagree": 9, "too_close_to_tell": 5}}, "PBE0-D3(BJ) against ωB97M-V": {"on_each_member's_sign": {"agree": 14, "disagree": 0, "too_close_to_tell": 1}, "on_each_pair's_order": {"agree": 100, "disagree": 1, "too_close_to_tell": 4}, "mean_difference": 0.105, "mean_absolute_difference_as_percent_of_the_mean_size": 6.6, "mean_absolute_difference_in_changes_between_members_as_percent_of_their_mean_size": 10.0}, "r²SCAN-D4 against ωB97M-V": {"on_each_member's_sign": {"agree": 14, "disagree": 0, "too_close_to_tell": 1}, "on_each_pair's_order": {"agree": 99, "disagree": 2, "too_close_to_tell": 4}, "mean_difference": 0.202, "mean_absolute_difference_as_percent_of_the_mean_size": 11.9, "mean_absolute_difference_in_changes_between_members_as_percent_of_their_mean_size": 19.3}, "B2GP-PLYP-D3(BJ) against ωB97M-V": {"on_each_member's_sign": {"agree": 14, "disagree": 0, "too_close_to_tell": 1}, "on_each_pair's_order": {"agree": 92, "disagree": 9, "too_close_to_tell": 4}, "mean_difference": -0.0807, "mean_absolute_difference_as_percent_of_the_mean_size": 11.8, "mean_absolute_difference_in_changes_between_members_as_percent_of_their_mean_size": 23.1}, "CCSD(T) against ωB97M-V": {"on_each_member's_sign": {"agree": 14, "disagree": 0, "too_close_to_tell": 1}, "on_each_pair's_order": {"agree": 96, "disagree": 1, "too_close_to_tell": 8}, "mean_difference": -0.008, "mean_absolute_difference_as_percent_of_the_mean_size": 8.3, "mean_absolute_difference_in_changes_between_members_as_percent_of_their_mean_size": 14.0}}}, {"quantity": "the threshold at 0 K of dissociative ionisation, in eV", "methods_and_checks": ["A threshold is the least energy that an electron has to bring for the parts at rest, with no barrier or resonance calculated, and a negative one means that the step gives out energy. Single points in PySCF, in a triple-zeta basis with diffuse functions (quadruple zeta for CCSD(T)), on ωB97X-D3(BJ) structures, with a shared spin–orbit shift and, unless the value is vertical, zero-point energy. A member may never have been made. Each ion has the lowest form that any start reached. Other isomers weren't searched for, and may lie lower. The check that follows covers only the members that are marked as within it. On 16 measured thresholds of dissociative ionisation (of halomethanes, three hydrides and three carbonyls), ωB97M-V is off by a mean of 0.25 eV (2.1%), which passes the limit of 3% that was set beforehand, as do its trends."], "members": [{"member": "e⁻ + VO2(OH) → VO2⁺ + OH + 2 e⁻", "ωB97M-V": 13.23, "PBE0-D3(BJ)": 13.21, "r²SCAN-D4": 13.28, "B2GP-PLYP-D3(BJ)": 12.82, "CCSD(T)": 13.17}, {"member": "e⁻ + NbO2(OH) → NbO2⁺ + OH + 2 e⁻", "ωB97M-V": 12.76, "PBE0-D3(BJ)": 12.7, "r²SCAN-D4": 12.74, "B2GP-PLYP-D3(BJ)": 12.61, "CCSD(T)": 12.7}, {"member": "e⁻ + TaO2(OH) → TaO2⁺ + OH + 2 e⁻", "ωB97M-V": 13.62, "PBE0-D3(BJ)": 13.52, "r²SCAN-D4": 13.59, "B2GP-PLYP-D3(BJ)": 13.46, "CCSD(T)": 13.47}, {"member": "e⁻ + CrO2(OH) → CrO2⁺ + OH + 2 e⁻", "note": "The double hybrid lies 2.35 eV outside the other functionals' range for this value. Either side may be wrong, as where one determinant describes a species badly. In the reference determinant of CCSD(T), CrO2(OH) is a mixture of spins (⟨S²⟩ is 1.05, against 0.75 for a pure doublet), which makes CCSD(T) and B2GP-PLYP-D3(BJ) less sure.", "ωB97M-V": 13.71, "PBE0-D3(BJ)": 13.72, "r²SCAN-D4": 13.88, "B2GP-PLYP-D3(BJ)": 11.36, "CCSD(T)": 13.6}, {"member": "e⁻ + MoO2(OH) → MoO2⁺ + OH + 2 e⁻", "note": "In the reference determinant of B2GP-PLYP-D3(BJ), MoO2⁺ is a mixture of spins (⟨S²⟩ is 0.91, against 0.75 for a pure doublet), which makes B2GP-PLYP-D3(BJ) less sure.", "ωB97M-V": 13.48, "PBE0-D3(BJ)": 13.45, "r²SCAN-D4": 13.51, "B2GP-PLYP-D3(BJ)": 13.51, "CCSD(T)": 13.4}, {"member": "e⁻ + WO2(OH) → WO2⁺ + OH + 2 e⁻", "ωB97M-V": 14.15, "PBE0-D3(BJ)": 13.99, "r²SCAN-D4": 14.04, "B2GP-PLYP-D3(BJ)": 13.91, "CCSD(T)": 13.91}, {"member": "e⁻ + ReO2(OH) → ReO2⁺ + OH + 2 e⁻", "note": "The singlet of ReO2⁺ lies too close to its triplet to be sure of its spin.", "ωB97M-V": 14.59, "PBE0-D3(BJ)": 14.35, "r²SCAN-D4": 14.35, "B2GP-PLYP-D3(BJ)": 14.31, "CCSD(T)": 14.4}, {"member": "e⁻ + RuO2(OH) → RuO2⁺ + OH + 2 e⁻", "ωB97M-V": 13.09, "PBE0-D3(BJ)": 13.15, "r²SCAN-D4": 13.33, "B2GP-PLYP-D3(BJ)": 13.42, "CCSD(T)": 13.13}, {"member": "e⁻ + IrO2(OH) → IrO2⁺ + OH + 2 e⁻", "ωB97M-V": 14.07, "PBE0-D3(BJ)": 14.11, "r²SCAN-D4": 14.26, "B2GP-PLYP-D3(BJ)": 13.84, "CCSD(T)": 13.92}, {"member": "e⁻ + PO2(OH) → PO2⁺ + OH + 2 e⁻", "ωB97M-V": 15.34, "PBE0-D3(BJ)": 15.34, "r²SCAN-D4": 15.21, "B2GP-PLYP-D3(BJ)": 15.17, "CCSD(T)": 15.23}, {"member": "e⁻ + AsO2(OH) → AsO2⁺ + OH + 2 e⁻", "ωB97M-V": 13.62, "PBE0-D3(BJ)": 13.77, "r²SCAN-D4": 13.84, "B2GP-PLYP-D3(BJ)": 13.87, "CCSD(T)": 13.94}, {"member": "e⁻ + SbO2(OH) → SbO2⁺ + OH + 2 e⁻", "note": "ωB97M-V is 0.51 eV from CCSD(T) for this value, so the main value is unsure. The singlet of SbO2⁺ lies too close to its triplet to be sure of its spin.", "ωB97M-V": 12.74, "PBE0-D3(BJ)": 12.65, "r²SCAN-D4": 12.75, "B2GP-PLYP-D3(BJ)": 13.15, "CCSD(T)": 13.26}, {"member": "e⁻ + SO2(OH) → SO2⁺ + OH + 2 e⁻", "ωB97M-V": 13.48, "PBE0-D3(BJ)": 13.57, "r²SCAN-D4": 13.43, "B2GP-PLYP-D3(BJ)": 13.32, "CCSD(T)": 13.38}, {"member": "e⁻ + SeO2(OH) → SeO2⁺ + OH + 2 e⁻", "ωB97M-V": 12.61, "PBE0-D3(BJ)": 12.7, "r²SCAN-D4": 12.69, "B2GP-PLYP-D3(BJ)": 12.66, "CCSD(T)": 12.67}, {"member": "e⁻ + TeO2(OH) → TeO2⁺ + OH + 2 e⁻", "note": "In the reference determinant of CCSD(T), TeO2⁺ is a mixture of spins (⟨S²⟩ is 0.92, against 0.75 for a pure doublet), which makes CCSD(T) less sure.", "ωB97M-V": 12.37, "PBE0-D3(BJ)": 12.32, "r²SCAN-D4": 12.26, "B2GP-PLYP-D3(BJ)": 12.17, "CCSD(T)": 12.32}], "agreement": {"margin": 0.05, "all methods": {"on_each_member's_sign": {"agree": 15, "disagree": 0}, "on_each_pair's_order": {"agree": 80, "disagree": 16, "too_close_to_tell": 9}}, "PBE0-D3(BJ) against ωB97M-V": {"on_each_member's_sign": {"agree": 15, "disagree": 0}, "on_each_pair's_order": {"agree": 97, "disagree": 1, "too_close_to_tell": 7}, "mean_difference": -0.0207, "mean_absolute_difference_as_percent_of_the_mean_size": 0.6, "mean_absolute_difference_in_changes_between_members_as_percent_of_their_mean_size": 13.0}, "r²SCAN-D4 against ωB97M-V": {"on_each_member's_sign": {"agree": 15, "disagree": 0}, "on_each_pair's_order": {"agree": 98, "disagree": 1, "too_close_to_tell": 6}, "mean_difference": 0.02, "mean_absolute_difference_as_percent_of_the_mean_size": 0.8, "mean_absolute_difference_in_changes_between_members_as_percent_of_their_mean_size": 18.2}, "B2GP-PLYP-D3(BJ) against ωB97M-V": {"on_each_member's_sign": {"agree": 15, "disagree": 0}, "on_each_pair's_order": {"agree": 84, "disagree": 13, "too_close_to_tell": 8}, "mean_difference": -0.219, "mean_absolute_difference_as_percent_of_the_mean_size": 2.7, "mean_absolute_difference_in_changes_between_members_as_percent_of_their_mean_size": 59.6}, "CCSD(T) against ωB97M-V": {"on_each_member's_sign": {"agree": 15, "disagree": 0}, "on_each_pair's_order": {"agree": 94, "disagree": 3, "too_close_to_tell": 8}, "mean_difference": -0.024, "mean_absolute_difference_as_percent_of_the_mean_size": 1.1, "mean_absolute_difference_in_changes_between_members_as_percent_of_their_mean_size": 22.0}}}, {"quantity": "the threshold at 0 K of dissociative attachment, with the electron on what remains, in eV", "methods_and_checks": ["A threshold is the least energy that an electron has to bring for the parts at rest, with no barrier or resonance calculated, and a negative one means that the step gives out energy. Single points in PySCF, in a triple-zeta basis with diffuse functions (quadruple zeta for CCSD(T)), on ωB97X-D3(BJ) structures, with a shared spin–orbit shift and, unless the value is vertical, zero-point energy. A member may never have been made. Each ion has the lowest form that any start reached. Other isomers weren't searched for, and may lie lower. Thresholds of attachment aren't checked against measurements."], "members": [{"member": "e⁻ + VO2(OH) → VO2⁻ + OH", "note": "ωB97M-V is 0.44 eV from CCSD(T) for this value, so the main value is unsure. CCSD(T) is unsure, since its triples move it by 0.78 eV for this value.", "ωB97M-V": 2.53, "PBE0-D3(BJ)": 2.46, "r²SCAN-D4": 2.75, "B2GP-PLYP-D3(BJ)": 3.28, "CCSD(T)": 2.97}, {"member": "e⁻ + NbO2(OH) → NbO2⁻ + OH", "note": "In ωB97M-V, NbO2⁻ is a mixture of spins (⟨S²⟩ is 0.41, against 0.00 for a pure singlet), and no energy is corrected for that.", "ωB97M-V": 3.25, "PBE0-D3(BJ)": 3.15, "r²SCAN-D4": 3.18, "B2GP-PLYP-D3(BJ)": 3.3, "CCSD(T)": 3.08}, {"member": "e⁻ + TaO2(OH) → TaO2⁻ + OH", "ωB97M-V": 2.72, "PBE0-D3(BJ)": 2.74, "r²SCAN-D4": 2.94, "B2GP-PLYP-D3(BJ)": 2.75, "CCSD(T)": 2.5}, {"member": "e⁻ + CrO2(OH) → CrO2⁻ + OH", "note": "ωB97M-V is 0.43 eV from CCSD(T) for this value, so the main value is unsure. CCSD(T) is unsure, since its triples move it by 0.87 eV for this value. Its own record has more doubts.", "ωB97M-V": 1.35, "PBE0-D3(BJ)": 1.32, "r²SCAN-D4": 1.87, "B2GP-PLYP-D3(BJ)": 0.49, "CCSD(T)": 1.79}, {"member": "e⁻ + MoO2(OH) → MoO2⁻ + OH", "ωB97M-V": 2.77, "PBE0-D3(BJ)": 2.71, "r²SCAN-D4": 2.89, "B2GP-PLYP-D3(BJ)": 3.03, "CCSD(T)": 2.87}, {"member": "e⁻ + WO2(OH) → WO2⁻ + OH", "note": "In the reference determinant of CCSD(T), WO2⁻ is a mixture of spins (⟨S²⟩ is 1.09, against 0.75 for a pure doublet), which makes CCSD(T) and B2GP-PLYP-D3(BJ) less sure.", "ωB97M-V": 3.14, "PBE0-D3(BJ)": 3.18, "r²SCAN-D4": 3.25, "B2GP-PLYP-D3(BJ)": 3.37, "CCSD(T)": 3.16}, {"member": "e⁻ + ReO2(OH) → ReO2⁻ + OH", "ωB97M-V": 2.64, "PBE0-D3(BJ)": 2.69, "r²SCAN-D4": 2.89, "B2GP-PLYP-D3(BJ)": 2.91, "CCSD(T)": 2.75}, {"member": "e⁻ + RuO2(OH) → RuO2⁻ + OH", "ωB97M-V": 0.75, "PBE0-D3(BJ)": 0.97, "r²SCAN-D4": 1.4, "B2GP-PLYP-D3(BJ)": 1.21, "CCSD(T)": 1.03}, {"member": "e⁻ + IrO2(OH) → IrO2⁻ + OH", "ωB97M-V": -0.07, "PBE0-D3(BJ)": 0.09, "r²SCAN-D4": 0.36, "B2GP-PLYP-D3(BJ)": 0.2, "CCSD(T)": -0.02}, {"member": "e⁻ + PO2(OH) → PO2⁻ + OH", "ωB97M-V": 1.11, "PBE0-D3(BJ)": 1.19, "r²SCAN-D4": 1.23, "B2GP-PLYP-D3(BJ)": 1.13, "CCSD(T)": 1.14}, {"member": "e⁻ + AsO2(OH) → AsO2⁻ + OH", "ωB97M-V": -0.42, "PBE0-D3(BJ)": -0.32, "r²SCAN-D4": -0.3, "B2GP-PLYP-D3(BJ)": -0.39, "CCSD(T)": -0.28}, {"member": "e⁻ + SbO2(OH) → SbO2⁻ + OH", "ωB97M-V": -0.76, "PBE0-D3(BJ)": -0.7, "r²SCAN-D4": -0.66, "B2GP-PLYP-D3(BJ)": -0.73, "CCSD(T)": -0.61}, {"member": "e⁻ + SO2(OH) → SO2⁻ + OH", "ωB97M-V": -0.05, "PBE0-D3(BJ)": 0.05, "r²SCAN-D4": 0.13, "B2GP-PLYP-D3(BJ)": -0.08, "CCSD(T)": -0.03}, {"member": "e⁻ + SeO2(OH) → SeO2⁻ + OH", "ωB97M-V": -0.9, "PBE0-D3(BJ)": -0.81, "r²SCAN-D4": -0.73, "B2GP-PLYP-D3(BJ)": -0.98, "CCSD(T)": -0.86}, {"member": "e⁻ + TeO2(OH) → TeO2⁻ + OH", "ωB97M-V": -0.64, "PBE0-D3(BJ)": -0.65, "r²SCAN-D4": -0.65, "B2GP-PLYP-D3(BJ)": -0.83, "CCSD(T)": -0.72}], "agreement": {"margin": 0.05, "all methods": {"on_each_member's_sign": {"agree": 13, "disagree": 2}, "on_each_pair's_order": {"agree": 92, "disagree": 9, "too_close_to_tell": 4}}, "PBE0-D3(BJ) against ωB97M-V": {"on_each_member's_sign": {"agree": 13, "disagree": 1, "too_close_to_tell": 1}, "on_each_pair's_order": {"agree": 99, "disagree": 0, "too_close_to_tell": 6}, "mean_difference": 0.0433, "mean_absolute_difference_as_percent_of_the_mean_size": 5.2, "mean_absolute_difference_in_changes_between_members_as_percent_of_their_mean_size": 5.6}, "r²SCAN-D4 against ωB97M-V": {"on_each_member's_sign": {"agree": 13, "disagree": 1, "too_close_to_tell": 1}, "on_each_pair's_order": {"agree": 98, "disagree": 2, "too_close_to_tell": 5}, "mean_difference": 0.209, "mean_absolute_difference_as_percent_of_the_mean_size": 14.2, "mean_absolute_difference_in_changes_between_members_as_percent_of_their_mean_size": 11.5}, "B2GP-PLYP-D3(BJ) against ωB97M-V": {"on_each_member's_sign": {"agree": 13, "disagree": 1, "too_close_to_tell": 1}, "on_each_pair's_order": {"agree": 93, "disagree": 9, "too_close_to_tell": 3}, "mean_difference": 0.0827, "mean_absolute_difference_as_percent_of_the_mean_size": 15.4, "mean_absolute_difference_in_changes_between_members_as_percent_of_their_mean_size": 20.1}, "CCSD(T) against ωB97M-V": {"on_each_member's_sign": {"agree": 13, "disagree": 0, "too_close_to_tell": 2}, "on_each_pair's_order": {"agree": 97, "disagree": 6, "too_close_to_tell": 2}, "mean_difference": 0.09, "mean_absolute_difference_as_percent_of_the_mean_size": 9.9, "mean_absolute_difference_in_changes_between_members_as_percent_of_their_mean_size": 11.7}}}]}